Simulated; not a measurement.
{"formula": "LaPdCu", "space_group": "C2/m", "property": "Bader charges", "method": {"name": "r²SCAN, with Bader's analysis of the density", "program": "our DFT code", "known_error": "In our tests on over 100 crystals, our DFT code's and VASP's mean charges of an element differed by 0.01 e in the median, and by about 0.3 e at most, in perchlorates, where our DFT code's match a calculation with all the electrons."}, "notes": ["A Bader charge is not an oxidation state: in a salt it's usually smaller, and in an alloy it also counts how the atoms share the space.", "Our own script averages the atoms' charges, and gives any maximum of the density on a bond between two like atoms of a non-metal or metalloid to those atoms.", "Electrons between the atoms, as in an electride, count as an atom's unless the density has a maximum there."], "caution": "The crystal's structure or ground state is in some doubt; see the notes after the results.", "structure": {"cell": {"a": 10.462, "b": 4.458, "c": 7.331, "beta": 132.62}, "sites": [["La", "4i", 0.0327, 0, 0.2834], ["Pd", "4i", 0.3249, 0, 0.2835], ["Cu", "4i", 0.3443, 0, 0.8915]], "relaxed_in": "r²SCAN", "starting_structure": "a calculated one from the Alexandria database"}, "values": {"mean_charges_e": {"La": 1.49, "Pd": -1.03, "Cu": -0.46}, "mean_basin_volumes_Å3": {"La": 21.9, "Pd": 23.4, "Cu": 17.6}}, "ground_state": {"method": "r²SCAN", "program": "our DFT code", "energy_above_hull_meV_per_atom": 35, "magnetic_order": "none"}, "notes_on_the_results": {"notes": ["The remaining notes are on the crystal's structure and ground state.", "Another structure of this formula, one from Alexandria in space group P-6m2, lies 12 meV per atom below the crystal."]}, "run_times": {"this_property": ["Our DFT code, r²SCAN single point with Bader charges (6 atoms, 768 k-points): 41 s on 4 vCPUs (Intel Xeon)."]}}